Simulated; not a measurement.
{"formula": "Ca2Pd3ZnGe4", "space_group": "P-4m2", "property": "Bader charges", "method": {"name": "r²SCAN, with Bader's analysis of the density", "program": "our DFT code", "known_error": "In our tests on over 100 crystals, our DFT code's and VASP's mean charges of an element differed by 0.01 e in the median, and by about 0.3 e at most, in perchlorates, where our DFT code's match a calculation with all the electrons."}, "notes": ["Sites are numbered by element in the order of the structure's list, and are given only where an element's atoms differ by 0.05 e or more.", "A Bader charge is not an oxidation state: in a salt it's usually smaller, and in an alloy it also counts how the atoms share the space.", "Our own script averages the atoms' charges, and gives any maximum of the density on a bond between two like atoms of a non-metal or metalloid to those atoms.", "Electrons between the atoms, as in an electride, count as an atom's unless the density has a maximum there."], "values": {"mean_charges_e": {"Ca": 1.43, "Pd": -0.81, "Zn": 0.15, "Ge": -0.15}, "charges_of_unlike_sites_e": {"Pd1": -0.67, "Pd2": -0.87, "Ge1": 0.09, "Ge2": 0.08, "Ge3": -0.39}, "mean_basin_volumes_Å3": {"Ca": 14.0, "Pd": 21.9, "Zn": 15.6, "Ge": 19.7}}, "structure": {"cell": {"a": 4.224, "c": 10.531}, "sites": [["Ca", "2g", 0, 0.5, 0.248], ["Pd", "1a", 0, 0, 0], ["Pd", "2g", 0, 0.5, 0.6304], ["Zn", "1b", 0.5, 0.5, 0], ["Ge", "1c", 0.5, 0.5, 0.5], ["Ge", "1d", 0, 0, 0.5], ["Ge", "2g", 0, 0.5, 0.8644]], "relaxed_in": "r²SCAN", "starting_structure": "a calculated one from the Alexandria database"}, "ground_state": {"method": "r²SCAN", "program": "our DFT code", "energy_above_hull_meV_per_atom": 43, "magnetic_order": "none"}, "run_times": {"this_property": ["Our DFT code, r²SCAN single point with Bader charges (10 atoms, 486 k-points): 44 s on 4 vCPUs (AMD EPYC)."]}}